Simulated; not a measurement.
{"material": "amorphous SiO₂/largely crystalline HfO₂ with an oxide layer of 75% Y and 25% W", "family": "dipole layers between amorphous silica and largely crystalline hafnia", "design": {"dopant": "Y", "codopant": "W", "share": 25}, "added_cations_1e14_per_cm2": {"W": 1.81, "Y": 5.44}, "method": "Learned potentials made this structure. NEP89 quenched the two films, and PET-MAD relaxed them, and then, with every mass set to 25 u, melted the middle of the stack at 5000 K, held it at 3200 K for 4.5 ps, cooled it to 1400 K in 9 ps and then to 100 K, and relaxed it. r²SCAN at 500 eV (PAW, Γ point, dipole correction) then relaxed it for up to 12 steps, towards 0.12 eV/Å. Atoms tagged 0 stayed where the potentials put them, and those tagged 2 moved as one body. The undoped stacks' and crystalline oxides' values were calculated beforehand in the DFT code, with the same PAW files. A threshold shift is the vacuum step of a blank, which is the same stack with a layer of HfO₂, less this stack's.", "check_against_measurements": "This method missed its check: for six elements, differences between mean shifts were 0.32 V off, where 0.25 was allowed and predicting no change gives 0.44. That supports a large change's direction, and not its size. The other quantities are unchecked. No measured shift was compared for W. Measured with Y alone, in other stacks: −0.14 V for 0.1 nm of its oxide, and −0.22 V for 0.7 nm (Zheng et al., IEEE Transactions on Electron Devices, 2022).", "limits": "There is no silicon channel, gate metal or fixed charge, and the layer was put at the interface by hand. The potentials have no explicit long-range electrostatics. PET-MAD's energies favour large dipoles more than r²SCAN's do, so it probably exaggerates differences between layers. The slab's free faces can set its gap. The melt's height is fixed by an assumed volume for each oxide, which the added thickness mostly repeats.", "note": "This is one small glass. Its step scatters from glass to glass by 0.6 to 1.2 V, depending on the layer, so only the mean of many is a prediction. A state's shares are as the DFT code divides it among the atoms, and another division would give other shares.", "zero_of_the_shifts": "The blank only adds HfO₂ to HfO₂, which should shift nothing, yet its vacuum step lies 0.26 ± 0.05 V from that of the stack with no layer, for an unknown cause. So the zero of these shifts is unsure by about that much, and those from the blank were mostly more negative than the measured ones.", "threshold_shift_of_all_cells_V": {"mean": -0.401, "standard_error": 0.072, "cells": 128, "mean_from_the_stack_with_no_layer": -0.137}, "r2SCAN": {"vacuum_step_hafnia_less_silica_eV": -1.024, "slab_gap_eV": 2.213, "highest_filled_state_shares": {"O": 0.96, "Si": 0.0, "Hf": 0.04, "Y": 0.0, "W": 0.0}, "lowest_empty_state_shares": {"O": 0.35, "Si": 0.01, "Hf": 0.04, "Y": 0.02, "W": 0.59}, "threshold_shift_V": -0.92, "largest_force_left_eV_per_angstrom": 0.068, "dopants": {"W": {"effective_coordination_number": 4.65, "oxygen_bond_angstrom": 1.844, "share_of_its_oxygens_on_Si": 0.1, "share_of_its_oxygens_on_Hf": 0.7}, "Y": {"effective_coordination_number": 6.2, "oxygen_bond_angstrom": 2.346, "share_of_its_oxygens_on_Si": 0.38, "share_of_its_oxygens_on_Hf": 0.72}}, "Si_O_Si_bridges": 42, "oxygens_on_one_Si": 12, "O_O_bonds": 0}, "structure_from_the_learned_potentials": {"cell_angstrom": [10.5, 10.5, 30.0], "elements": "O O O O O Si Si O Si Si Si Si O O O O O O Si O O O Si O Si Si O Si Si O O O O O O Si O O O O Si O O O O Si Si Si O O O Si Si Si O O O O O O O Si O O O Si O O Si Si O O Hf Hf O Hf Hf O Hf O O O O O Hf O O O O Hf O O Hf Hf Hf Hf Hf O Hf O O Hf Hf O O O O O O O O Hf O O Hf O Hf O O O O O Hf O O Hf O O O O O Hf O O O O Hf O Hf O O O Hf O O O O O O O O O Y Y O Y O O O O Y Y O W O W Y", "tags": "11100010101011010011110001001100010111001110101101010011110111000111000021212112221112111112212111112221211122222222222121111112212221112112122211111111111111111111111", "positions_angstrom": [[10.104, 0.493, 13.047], [10.241, 8.246, 8.771], [7.686, 4.691, 14.431], [3.056, 2.138, 5.447], [9.836, 2.84, 7.74], [6.588, 8.017, 8.697], [9.753, 5.01, 11.581], [6.633, 6.939, 7.493], [2.959, 8.219, 9.56], [5.746, 5.693, 7.005], [5.896, 7.184, 15.276], [9.728, 3.36, 6.186], [9.306, 9.822, 10.713], [2.97, 2.64, 10.582], [7.892, 8.933, 8.542], [1.452, 2.136, 12.492], [4.562, 0.267, 6.615], [6.863, 2.815, 7.68], [5.382, 7.761, 11.416], [0.49, 4.04, 11.042], [9.013, 8.753, 13.18], [6.482, 7.538, 10.219], [1.737, 2.535, 6.281], [1.404, 1.349, 7.357], [3.181, 6.99, 6.86], [0.313, 6.972, 9.609], [0.522, 5.616, 8.689], [4.098, 9.515, 7.481], [8.462, 8.484, 14.675], [4.873, 0.833, 11.588], [2.936, 9.624, 8.633], [5.341, 8.984, 8.37], [10.031, 4.957, 6.311], [8.167, 9.895, 15.473], [1.696, 6.51, 6.459], [1.364, 2.683, 10.932], [4.007, 8.293, 10.76], [2.817, 10.176, 13.604], [3.284, 7.019, 8.495], [5.412, 4.876, 8.366], [4.479, 2.375, 11.168], [0.608, 1.725, 9.854], [5.329, 6.374, 12.171], [1.871, 3.975, 7.05], [2.286, 4.799, 16.596], [6.883, 3.196, 6.085], [9.261, 4.389, 14.285], [0.298, 1.825, 13.638], [3.531, 8.483, 6.358], [10.01, 5.325, 13.182], [0.426, 2.668, 5.325], [5.933, 0.083, 12.627], [5.512, 3.273, 8.48], [0.095, 1.511, 8.313], [9.882, 6.438, 10.805], [5.764, 8.986, 12.436], [1.615, 7.683, 10.27], [0.118, 8.552, 18.481], [6.562, 4.777, 5.956], [7.519, 0.373, 12.335], [7.147, 7.569, 14.355], [9.259, 9.497, 9.105], [9.449, 0.382, 8.215], [4.343, 6.039, 6.28], [8.344, 2.953, 5.478], [8.973, 10.121, 12.276], [5.532, 2.878, 10.043], [4.082, 3.586, 15.377], [0.892, 5.282, 7.151], [4.426, 1.811, 6.238], [4.299, 2.592, 7.661], [5.72, 2.302, 5.39], [7.382, 1.796, 24.245], [0.193, 8.402, 20.52], [2.129, 0.652, 24.664], [0.303, 5.137, 20.145], [3.881, 1.802, 24.244], [5.655, 9.949, 20.994], [7.365, 10.28, 19.897], [2.126, 5.906, 24.672], [0.379, 3.056, 22.666], [9.129, 8.345, 24.613], [9.899, 4.607, 15.774], [6.18, 4.33, 17.398], [3.82, 9.356, 20.354], [5.634, 0.652, 24.667], [9.566, 2.847, 13.824], [5.021, 8.514, 15.686], [1.727, 6.741, 19.967], [2.486, 2.612, 19.925], [9.084, 9.663, 20.843], [0.376, 5.581, 22.857], [3.877, 7.056, 24.242], [9.827, 9.701, 17.043], [9.13, 9.713, 23.135], [2.427, 0.223, 17.685], [7.64, 5.775, 20.63], [1.952, 9.387, 21.031], [4.256, 3.807, 17.439], [9.133, 4.46, 21.093], [9.127, 5.904, 24.675], [0.378, 1.798, 24.245], [5.63, 9.717, 23.139], [3.096, 0.712, 19.632], [5.629, 5.908, 24.671], [4.601, 7.483, 20.171], [4.076, 3.693, 19.489], [9.515, 6.807, 20.58], [7.382, 0.33, 22.847], [5.628, 3.094, 24.619], [9.13, 3.09, 24.627], [2.128, 9.719, 23.136], [2.126, 8.347, 24.608], [0.378, 8.307, 22.655], [7.38, 7.053, 24.244], [0.378, 0.334, 22.849], [9.129, 4.463, 23.152], [7.388, 3.053, 22.666], [5.625, 8.348, 24.614], [8.595, 2.556, 17.183], [3.88, 8.308, 22.656], [2.699, 2.372, 17.764], [3.854, 5.615, 20.363], [2.185, 4.457, 21.005], [0.477, 0.81, 17.54], [3.061, 9.104, 15.107], [8.279, 10.206, 18.109], [7.384, 8.302, 22.657], [3.878, 5.58, 22.859], [3.712, 0.31, 16.138], [3.882, 0.334, 22.851], [5.629, 4.468, 23.149], [2.131, 3.093, 24.619], [4.016, 5.928, 18.216], [5.716, 5.113, 20.982], [7.266, 1.795, 19.656], [0.377, 7.055, 24.241], [1.214, 1.895, 14.986], [5.485, 7.589, 18.313], [9.128, 0.647, 24.665], [7.172, 7.119, 19.202], [7.381, 5.58, 22.858], [2.126, 4.466, 23.148], [3.881, 3.056, 22.662], [5.835, 9.545, 18.426], [6.545, 6.825, 16.712], [0.736, 3.255, 19.269], [3.198, 8.866, 18.386], [2.358, 4.803, 13.587], [8.263, 4.431, 11.47], [1.491, 9.256, 16.347], [4.965, 5.965, 14.739], [0.564, 3.083, 16.996], [3.45, 1.706, 14.052], [5.556, 0.595, 14.136], [8.59, 5.875, 17.054], [4.709, 3.159, 12.566], [7.964, 4.497, 18.969], [2.639, 7.039, 15.361], [5.737, 1.99, 17.451], [6.454, 4.652, 12.607], [1.754, 7.064, 17.692], [9.367, 7.782, 15.881], [7.239, 2.939, 18.211], [0.015, 5.621, 18.183], [3.176, 5.272, 14.994], [6.123, 0.076, 16.324]]}, "structure_after_r2SCAN": {"cell_angstrom": [10.5, 10.5, 30.0], "elements": "O O O O O Si Si O Si Si Si Si O O O O O O Si O O O Si O Si Si O Si Si O O O O O O Si O O O O Si O O O O Si Si Si O O O Si Si Si O O O O O O O Si O O O Si O O Si Si O O Hf Hf O Hf Hf O Hf O O O O O Hf O O O O Hf O O Hf Hf Hf Hf Hf O Hf O O Hf Hf O O O O O O O O Hf O O Hf O Hf O O O O O Hf O O Hf O O O O O Hf O O O O Hf O Hf O O O Hf O O O O O O O O O Y Y O Y O O O O Y Y O W O W Y", "tags": "11100010101011010011110001001100010111001110101101010011110111000111000021212112221112111112212111112221211122222222222121111112212221112112122211111111111111111111111", "positions_angstrom": [[9.983, 0.192, 13.101], [10.237, 8.221, 8.738], [7.628, 4.465, 14.43], [3.056, 2.138, 5.447], [9.836, 2.84, 7.74], [6.588, 8.017, 8.697], [9.68, 4.948, 11.532], [6.633, 6.939, 7.493], [2.925, 8.218, 9.547], [5.746, 5.693, 7.005], [5.663, 6.822, 15.03], [9.728, 3.36, 6.186], [9.294, 9.751, 10.685], [2.924, 2.615, 10.616], [7.892, 8.933, 8.542], [1.332, 1.886, 12.41], [4.562, 0.267, 6.615], [6.863, 2.815, 7.68], [5.33, 7.678, 11.358], [0.433, 3.966, 11.042], [8.8, 8.472, 13.006], [6.473, 7.5, 10.201], [1.737, 2.535, 6.281], [1.404, 1.349, 7.357], [3.181, 6.99, 6.86], [0.29, 6.958, 9.608], [0.522, 5.616, 8.689], [4.098, 9.515, 7.481], [8.235, 8.063, 14.469], [4.802, 0.75, 11.549], [2.936, 9.624, 8.633], [5.341, 8.984, 8.37], [10.031, 4.957, 6.311], [7.883, 9.441, 15.293], [1.696, 6.51, 6.459], [1.314, 2.616, 10.936], [3.984, 8.283, 10.725], [2.633, 9.842, 13.41], [3.284, 7.019, 8.495], [5.412, 4.876, 8.366], [4.442, 2.318, 11.156], [0.587, 1.676, 9.841], [5.198, 6.265, 12.044], [1.871, 3.975, 7.05], [2.063, 4.397, 16.435], [6.883, 3.196, 6.085], [9.192, 4.147, 14.153], [0.173, 1.573, 13.542], [3.531, 8.483, 6.358], [9.902, 5.206, 13.144], [0.426, 2.668, 5.325], [5.862, -0.038, 12.572], [5.512, 3.273, 8.48], [0.095, 1.511, 8.313], [9.861, 6.391, 10.79], [5.724, 8.866, 12.402], [1.587, 7.678, 10.267], [-0.19, 8.079, 18.272], [6.562, 4.777, 5.956], [7.444, 0.245, 12.274], [6.948, 7.115, 14.102], [9.267, 9.483, 9.075], [9.449, 0.382, 8.215], [4.343, 6.039, 6.28], [8.344, 2.953, 5.478], [8.859, 9.915, 12.234], [5.493, 2.84, 10.034], [3.852, 3.185, 15.236], [0.892, 5.282, 7.151], [4.426, 1.811, 6.238], [4.299, 2.592, 7.661], [5.72, 2.302, 5.39], [7.065, 1.244, 24.036], [-0.109, 7.887, 20.311], [1.812, 0.1, 24.456], [-0.002, 4.636, 19.955], [3.564, 1.25, 24.036], [5.349, 9.451, 20.79], [7.069, 9.804, 19.73], [1.809, 5.354, 24.464], [0.062, 2.504, 22.457], [8.812, 7.793, 24.405], [9.823, 4.241, 15.636], [5.96, 3.886, 17.162], [3.504, 8.881, 20.131], [5.317, 0.1, 24.459], [9.471, 2.646, 13.574], [4.783, 8.162, 15.307], [1.402, 6.257, 19.75], [2.216, 2.132, 19.736], [8.772, 9.142, 20.647], [0.06, 5.029, 22.649], [3.56, 6.504, 24.033], [9.53, 9.258, 16.858], [8.813, 9.161, 22.927], [2.126, -0.223, 17.475], [7.352, 5.269, 20.457], [1.643, 8.878, 20.826], [4.027, 3.36, 17.291], [8.823, 3.937, 20.888], [8.81, 5.352, 24.466], [0.061, 1.246, 24.036], [5.314, 9.165, 22.931], [2.777, 0.228, 19.437], [5.312, 5.356, 24.463], [4.277, 7.005, 19.981], [3.804, 3.22, 19.327], [9.204, 6.302, 20.395], [7.065, -0.222, 22.638], [5.312, 2.542, 24.411], [8.813, 2.538, 24.419], [1.811, 9.167, 22.927], [1.809, 7.795, 24.399], [0.061, 7.755, 22.446], [7.063, 6.501, 24.036], [0.061, -0.218, 22.641], [8.812, 3.911, 22.944], [7.072, 2.501, 22.457], [5.308, 7.796, 24.405], [8.309, 2.101, 16.919], [3.563, 7.756, 22.447], [2.432, 1.922, 17.593], [3.563, 5.134, 20.193], [1.886, 3.975, 20.807], [0.176, 0.362, 17.351], [2.784, 8.714, 14.887], [7.956, 9.715, 17.921], [7.067, 7.75, 22.449], [3.561, 5.028, 22.65], [3.458, -0.138, 15.958], [3.566, -0.218, 22.643], [5.312, 3.916, 22.941], [1.814, 2.541, 24.411], [3.807, 5.435, 18.041], [5.415, 4.631, 20.79], [7.028, 1.313, 19.449], [0.06, 6.503, 24.033], [1.061, 1.609, 14.894], [5.22, 7.087, 18.159], [8.811, 0.095, 24.457], [6.884, 6.593, 19.015], [7.064, 5.028, 22.65], [1.809, 3.914, 22.94], [3.564, 2.504, 22.454], [5.514, 9.055, 18.254], [6.288, 6.502, 16.483], [0.452, 2.756, 19.108], [2.869, 8.399, 18.17], [2.133, 4.424, 13.436], [8.176, 4.404, 11.416], [1.198, 8.845, 16.119], [4.774, 5.55, 14.531], [0.324, 2.676, 16.864], [3.302, 1.342, 13.928], [5.426, 0.418, 14.072], [8.258, 5.358, 16.794], [4.691, 3.055, 12.56], [7.702, 4.0, 18.777], [2.45, 6.626, 15.208], [5.444, 1.551, 17.316], [6.357, 4.579, 12.585], [1.423, 6.614, 17.484], [9.13, 7.341, 15.658], [6.994, 2.469, 18.013], [-0.306, 5.121, 18.012], [2.971, 4.866, 14.841], [5.871, -0.372, 16.201]]}, "run_times": ["melt and quench of 2 cells with the learned potential PET-MAD, 64 runs (167 atoms): 2,083 to 6,681 s each on 4 vCPUs (AMD EPYC, Intel Xeon).", "r²SCAN relaxation, 128 runs (167 atoms): 107 to 625 s each on 16 vCPUs (AMD EPYC, Intel Xeon).", "HSE06 single point, 4 runs (167 atoms): 434 to 575 s each on 16 vCPUs (AMD EPYC)."]}